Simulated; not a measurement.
{"formula": "AgPdF4", "space_group": "C2/m", "property": "dielectric response", "method": {"name": "r²SCAN finite displacements for the vibrations and the Born charges, by forces and Berry phases, and HSE06 perturbation theory for the electronic permittivity, at 0 K, in its magnetic order and averaged over that order's domains", "program": "dft", "known_error": "In our tests of this method on magnetic insulators in which HSE06 gave a value, most of them with a U, the electronic permittivity was typically 5% from the measured one (12 crystals, whose mean errors reached 10%), and the static one typically 7% (15, many measured at room temperature, whose mean errors reached 21%), but no tested crystal had a moment on a 4d or 5d metal."}, "notes": ["Perturbation theory here doesn't take r²SCAN with spin, so the electronic permittivity is HSE06's, on the same structure.", "The indices and the reflectance, at normal incidence, hold well below the gap and above the vibrations, and the polarisability is by Clausius and Mossotti's relation. A single permittivity is a mean over directions, and the single index and the reflectance follow from the mean electronic permittivity. The principal indices are listed lowest first, and the birefringence is their spread.", "Tensors have x along a and y in the plane of a and b, and a Born tensor is that of the atom at its site's listed position, with a row for each direction of the field. An element's sites are numbered in the structure's order.", "The listed frequencies are harmonic, at Γ and transverse, with each degenerate set given once. Stability away from Γ wasn't calculated.", "The remaining notes are on the crystal's structure and ground state.", "r²SCAN can choose the wrong magnetic order, or give one to a crystal that really has none."], "caution": "Some of these results are doubtful; see the notes after them.", "values": {"static_permittivity": 6.57, "electronic_permittivity": 4.33, "ionic_permittivity": 2.24, "refractive_index": 2.08, "principal_refractive_indices": [1.856, 2.046, 2.315], "birefringence": 0.459, "reflectance_below_the_gap": 0.123, "electronic_polarisability_Å3_per_formula_unit": 11.1, "static_permittivity_tensor": [[4.55, 0, 0.31], [0, 7.68, 0], [0.31, 0, 7.49]], "electronic_permittivity_tensor": [[3.51, 0, 0.21], [0, 5.36, 0], [0.21, 0, 4.12]], "born_charges_e": [{"site": "Ag", "mean": 1.26, "tensor": [[1.06, 0, 0.14], [0, 1.69, 0], [-0.07, 0, 1.02]]}, {"site": "Pd", "mean": 2.78, "tensor": [[1.54, 0, 0.33], [0, 3.65, 0], [0.17, 0, 3.15]]}, {"site": "F1", "mean": -0.98, "tensor": [[-0.39, 0, 0.02], [0, -2.41, 0], [0.02, 0, -0.13]]}, {"site": "F2", "mean": -1.04, "tensor": [[-0.91, 0, -0.26], [0, -0.26, 0], [-0.07, 0, -1.96]]}], "infrared_active_frequencies_cm-1": [95, 128, 141, 209, 237, 246, 312, 445, 523], "permittivity_that_each_adds": [0.42, 0.18, 0.26, 0.03, 0.0, 0.01, 0.52, 0.32, 0.5], "other_optical_frequencies_cm-1": [23, 140, 190, 202, 356, 448], "highest_polar_longitudinal_frequency_cm-1": 593}, "structure": {"cell": {"a": 7.302, "b": 7.211, "c": 3.362, "beta": 91.05}, "sites": [["Ag", "2a", 0, 0, 0], ["Pd", "2d", 0, 0.5, 0.5], ["F", "4h", 0, 0.2284, 0.5], ["F", "4i", 0.324, 0, 0.0283]], "relaxed_in": "r²SCAN", "starting_structure": "a calculated one, made by putting other elements into a structure from the Materials Project or the Crystallography Open Database and relaxing it with the learned potential PET-OMat"}, "ground_state": {"method": "r²SCAN", "program": "dft", "energy_above_hull_meV_per_atom": 31, "magnetic_order": "antiferromagnetic"}, "notes_on_the_results": {"notes": ["Of the 2.24 that the ions add to the mean permittivity, 0.52 comes from the vibration at 312 cm⁻¹ (kinetic energy 75% F and 25% Pd), 0.50 from that at 523 cm⁻¹ (73% F and 27% Pd) and 0.42 from that at 95 cm⁻¹ (58% Ag, 28% Pd and 13% F). The polar vibrations' mean frequency, weighted by what each adds and taken over inverse squares, is 167 cm⁻¹.", "The lowest optical vibration's kinetic energy is 100% F, and the highest one's 73% F and 27% Pd.", "The lowest vibration at Γ, at 23 cm⁻¹, is too near zero to tell whether the crystal would distort.", "Where the gap without exact exchange is narrow or closed, as it is here, HSE06's electronic permittivity can be far off.", "The structure's symmetry forbids piezoelectricity.", "A comparison in PBEsol, with a U of 3.5 eV on Pd, on the crystal relaxed again, gave no result. In PBEsol+U the least direct gap is only 0.28 eV, under our limit of 0.3 eV, below which the response to a field may not be converged. That relaxation, and any run in PBEsol with phonons or Berry phases, count in this record's times, but not in its values.", "The remaining notes are on the crystal's structure and ground state.", "Another structure of this formula, one from Alexandria in space group P2_1/c, lies 19 meV per atom below the crystal.", "Without a U, the gap in r²SCAN of a compound with moments on an open d shell can be several times too narrow."]}, "run_times": {"this_property": ["r²SCAN finite-difference Γ-point phonons with their ground state (12 atoms, 216 k-points, spin-polarised): 4.9 min on 16 vCPUs (AMD EPYC).", "r²SCAN single point with Berry-phase polarisation, 19 runs (12 atoms, 288 k-points, spin-polarised): 13 to 34 s each on 16 vCPUs (AMD EPYC), summing to 9.3 min.", "HSE06 single point (12 atoms, 60 k-points, spin-polarised): 30 s on 16 vCPUs (AMD EPYC).", "HSE06 DFPT permittivity and Born charges with their ground state (12 atoms, 60 k-points, further k-points of its own for the field's response, spin-polarised): 11 min on 32 vCPUs (AMD EPYC).", "PBEsol+U single point, 8 runs (12 atoms, spin-polarised): from 8 s (36 k-points, light settings) to 20 s (60 k-points) on 4 vCPUs (AMD EPYC), summing to 1.8 min.", "PBEsol+U single point (12 atoms, 288 k-points, spin-polarised): 18 s on 16 vCPUs (AMD EPYC).", "PBEsol+U search for the lowest filling of the orbitals, 2 runs (12 atoms, 18 k-points, spin-polarised, light settings): 6 to 11 s each on 4 vCPUs (AMD EPYC).", "PBEsol+U relaxation, 2 runs (12 atoms, spin-polarised): 22 s (216 k-points, 2 steps) and 33 s (120 k-points, 9 steps) on 16 vCPUs (AMD EPYC).", "PBEsol+U single point with band energies, 2 runs (12 atoms, 216 k-points, spin-polarised): 13 s (bands at 31 k-points) and 29 s (bands at 373 k-points) on 16 vCPUs (AMD EPYC).", "Together these used 10 vCPU-hours."]}}